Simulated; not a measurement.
{"material": "amorphous Be₀.₆Nb₀.₄O₁.₆ on GaN", "family": "amorphous insulators on GaN and silicon carbide", "design": {"channel": "GaN", "host": "Be", "guest": "Nb", "share": 0.4, "nitrogen": 0}, "what": "one periodic stack of amorphous Be₀.₆Nb₀.₄O₁.₆ and GaN(0001), with two interfaces", "formula": "Be30Ga120Nb20H18N120O89", "method": "Quenched from the melt with the learned potential PET-MAD, and partly relaxed in r²SCAN with the channel's inner planes held. The barriers use this stack's line-up, HSE06 edges for the channel, and dielectric-dependent PBE0 edges for the vibrating glass. The channel is two mirrored halves, whose backs are capped with hydrogen and face each other across a gap.", "check_against_measurements": {"summary": "Barriers for holes were compared with 18 photoemission values from three groups, mostly of simple oxides on GaN. A change of insulator within one group's values was 0.63 eV off, against 1.03 eV for predicting no change, but among the metal oxides alone it was hardly better than predicting no change. Barriers for electrons failed the same check (1.6 eV off, no better than no change), and oxynitrides, the interface's own dipole and the other properties are unchecked.", "properties": {"barrier for holes": {"bar": "missed, with an error in a change of 0.63 eV, where 0.5 was allowed and predicting no change gives 1.03", "least_change_taken_as_resolved": "0.65 eV"}}, "failed": {"barrier for electrons": "an error in a change of 1.63 eV, against a bar of 0.50 and 1.60 for predicting no change"}}, "known_limit": "Against 12 measured cases on GaN and SiC, ten of this method's conduction edges were within about 0.8 eV, as often high as low. MgO's was about 3 eV too low, and that of an oxide of Al and Ti 1.5 eV too high. So a change in the barrier for electrons between insulators was no better than predicting none.", "caveats": ["By our own rule, a cell is partly crystallised if its cations' strongest Bragg peak is over half a perfect crystal's. Glassy ones have 0.15 to 0.4 of it, and some lie between.", "The hybrid's gaps of these glasses can miss those of real films by about 2 eV either way. Silica's is 9.9 eV against a measured 8.9 (Afanas'ev and Stesmans, 2000), and MgO's barriers on GaN are 2.3 eV for holes and 0.1 for electrons, against a measured 1.2 and 2.8 (Supardan and colleagues, 2019)."], "quench_ps": 14.4, "partly_crystallised": false, "strongest_bragg_peak_of_the_cations": 0.166, "barriers_ev": {"electrons": 1.389, "holes": 1.345}, "r2scan_gap_at_one_k_point_ev": 2.068, "largest_force_left_ev_angstrom": 0.046, "structure_from_learned_potential": {"lattice_angstrom": [[9.567, 5.524, 0.0], [-9.567, 5.524, 0.0], [0.0, 0.0, 47.01]], "sites_fractional": [["Ga", 0.0004, 0.4996, 0.5983], ["Ga", 0.1668, 0.8313, 0.5919], ["Ga", 0.0065, 0.0004, 0.5944], ["Ga", 0.1666, 0.3274, 0.5972], ["Ga", 0.3376, 0.6677, 0.5896], ["Ga", 0.336, 0.1684, 0.5978], ["Ga", 0.5154, 0.5086, 0.6002], ["Ga", 0.6739, 0.8365, 0.5934], ["Ga", 0.4995, 0.006, 0.5972], ["Ga", 0.6684, 0.3321, 0.5986], ["Ga", 0.8385, 0.6742, 0.5986], ["Ga", 0.8299, 0.1648, 0.5963], ["N", 0.1677, 0.6602, 0.5818], ["N", 0.333, 0.0011, 0.5823], ["N", 0.172, 0.168, 0.5819], ["N", 0.3395, 0.4995, 0.5856], ["N", 0.5026, 0.8383, 0.5832], ["N", 0.5036, 0.3372, 0.585], ["N", 0.6717, 0.6684, 0.5821], ["N", 0.8416, 0.0052, 0.5821], ["N", 0.6661, 0.168, 0.5821], ["N", 0.8352, 0.5034, 0.5854], ["N", 0.9999, 0.8328, 0.5808], ["N", 0.001, 0.3329, 0.5843], ["Ga", 0.1649, 0.6648, 0.5402], ["Ga", 0.3341, 0.0015, 0.5412], ["Ga", 0.1677, 0.1665, 0.5412], ["Ga", 0.3346, 0.4975, 0.5418], ["Ga", 0.5018, 0.8362, 0.5407], ["Ga", 0.5008, 0.3339, 0.5428], ["Ga", 0.6675, 0.6657, 0.5414], ["Ga", 0.8353, 0.0017, 0.541], ["Ga", 0.6667, 0.1675, 0.5414], ["Ga", 0.833, 0.5006, 0.5428], ["Ga", 0.9982, 0.8327, 0.5405], ["Ga", 0.9999, 0.3331, 0.5423], ["N", 0.0, 0.5, 0.528], ["N", 0.1667, 0.8333, 0.528], ["N", 0.0, 0.0, 0.528], ["N", 0.1667, 0.3333, 0.528], ["N", 0.3333, 0.6667, 0.528], ["N", 0.3333, 0.1667, 0.528], ["N", 0.5, 0.5, 0.528], ["N", 0.6667, 0.8333, 0.528], ["N", 0.5, 0.0, 0.528], ["N", 0.6667, 0.3333, 0.528], ["N", 0.8333, 0.6667, 0.528], ["N", 0.8333, 0.1667, 0.528], ["Ga", 0.0, 0.5, 0.4864], ["Ga", 0.1667, 0.8333, 0.4864], ["Ga", 0.0, 0.0, 0.4864], ["Ga", 0.1667, 0.3333, 0.4864], ["Ga", 0.3333, 0.6667, 0.4864], ["Ga", 0.3333, 0.1667, 0.4864], ["Ga", 0.5, 0.5, 0.4864], ["Ga", 0.6667, 0.8333, 0.4864], ["Ga", 0.5, 0.0, 0.4864], ["Ga", 0.6667, 0.3333, 0.4864], ["Ga", 0.8333, 0.6667, 0.4864], ["Ga", 0.8333, 0.1667, 0.4864], ["N", 0.1667, 0.6667, 0.4727], ["N", 0.3333, 1.0, 0.4727], ["N", 0.1667, 0.1667, 0.4727], ["N", 0.3333, 0.5, 0.4727], ["N", 0.5, 0.8333, 0.4727], ["N", 0.5, 0.3333, 0.4727], ["N", 0.6667, 0.6667, 0.4727], ["N", 0.8333, 1.0, 0.4727], ["N", 0.6667, 0.1667, 0.4727], ["N", 0.8333, 0.5, 0.4727], ["N", 0.0, 0.8333, 0.4727], ["N", 1.0, 0.3333, 0.4727], ["Ga", 0.1667, 0.6667, 0.4311], ["Ga", 0.3333, 1.0, 0.4311], ["Ga", 0.1667, 0.1667, 0.4311], ["Ga", 0.3333, 0.5, 0.4311], ["Ga", 0.5, 0.8333, 0.4311], ["Ga", 0.5, 0.3333, 0.4311], ["Ga", 0.6667, 0.6667, 0.4311], ["Ga", 0.8333, 1.0, 0.4311], ["Ga", 0.6667, 0.1667, 0.4311], ["Ga", 0.8333, 0.5, 0.4311], ["Ga", 0.0, 0.8333, 0.4311], ["Ga", 1.0, 0.3333, 0.4311], ["N", 0.0, 0.5, 0.4175], ["N", 0.1667, 0.8333, 0.4175], ["N", 0.0, 0.0, 0.4175], ["N", 0.1667, 0.3333, 0.4175], ["N", 0.3333, 0.6667, 0.4175], ["N", 0.3333, 0.1667, 0.4175], ["N", 0.5, 0.5, 0.4175], ["N", 0.6667, 0.8333, 0.4175], ["N", 0.5, 0.0, 0.4175], ["N", 0.6667, 0.3333, 0.4175], ["N", 0.8333, 0.6667, 0.4175], ["N", 0.8333, 0.1667, 0.4175], ["Ga", 0.0, 0.5, 0.3759], ["Ga", 0.1667, 0.8333, 0.3759], ["Ga", 0.0, 0.0, 0.3759], ["Ga", 0.1667, 0.3333, 0.3759], ["Ga", 0.3333, 0.6667, 0.3759], ["Ga", 0.3333, 0.1667, 0.3759], ["Ga", 0.5, 0.5, 0.3759], ["Ga", 0.6667, 0.8333, 0.3759], ["Ga", 0.5, 0.0, 0.3759], ["Ga", 0.6667, 0.3333, 0.3759], ["Ga", 0.8333, 0.6667, 0.3759], ["Ga", 0.8333, 0.1667, 0.3759], ["N", 0.1667, 0.6667, 0.3622], ["N", 0.3333, 1.0, 0.3622], ["N", 0.1667, 0.1667, 0.3622], ["N", 0.3333, 0.5, 0.3622], ["N", 0.5, 0.8333, 0.3622], ["N", 0.5, 0.3333, 0.3622], ["N", 0.6667, 0.6667, 0.3622], ["N", 0.8333, 1.0, 0.3622], ["N", 0.6667, 0.1667, 0.3622], ["N", 0.8333, 0.5, 0.3622], ["N", 0.0, 0.8333, 0.3622], ["N", 1.0, 0.3333, 0.3622], ["H", 0.3333, 1.0, 0.3405], ["H", 0.1667, 0.1667, 0.3405], ["H", 0.3333, 0.5, 0.3405], ["H", 0.5, 0.8333, 0.3405], ["H", 0.6667, 0.6667, 0.3405], ["H", 0.6667, 0.1667, 0.3405], ["H", 0.8333, 0.5, 0.3405], ["H", 0.0, 0.8333, 0.3405], ["H", 1.0, 0.3333, 0.3405], ["Ga", 0.0042, 0.4966, 0.9977], ["Ga", 0.1672, 0.8351, 0.0031], ["Ga", 0.0018, 0.9999, 0.002], ["Ga", 0.1635, 0.327, 0.0004], ["Ga", 0.3331, 0.6688, 0.0009], ["Ga", 0.3353, 0.169, 0.0015], ["Ga", 0.4948, 0.5046, 0.0001], ["Ga", 0.6714, 0.8411, 0.9966], ["Ga", 0.5026, 0.0009, 0.9989], ["Ga", 0.6693, 0.3376, 0.9983], ["Ga", 0.8336, 0.6654, 0.9995], ["Ga", 0.8303, 0.1684, 0.0021], ["N", 0.1644, 0.6646, 0.0138], ["N", 0.338, 0.0036, 0.0141], ["N", 0.1675, 0.1644, 0.015], ["N", 0.327, 0.4989, 0.0145], ["N", 0.5038, 0.8348, 0.013], ["N", 0.5044, 0.3407, 0.013], ["N", 0.667, 0.6711, 0.0119], ["N", 0.8343, 0.0025, 0.0138], ["N", 0.6608, 0.1689, 0.0142], ["N", 0.8386, 0.5007, 0.0124], ["N", 0.9978, 0.83, 0.0146], ["N", 0.0003, 0.3328, 0.014], ["Ga", 0.1659, 0.6651, 0.0552], ["Ga", 0.3351, 0.0011, 0.0554], ["Ga", 0.1668, 0.1666, 0.0559], ["Ga", 0.3324, 0.4997, 0.0554], ["Ga", 0.5014, 0.8339, 0.0546], ["Ga", 0.5017, 0.3349, 0.0548], ["Ga", 0.6668, 0.668, 0.0542], ["Ga", 0.8327, 0.9998, 0.0552], ["Ga", 0.665, 0.167, 0.0552], ["Ga", 0.8345, 0.4999, 0.0544], ["Ga", 0.9993, 0.8323, 0.0557], ["Ga", 0.0005, 0.3339, 0.0552], ["N", 0.0, 0.5, 0.0689], ["N", 0.1667, 0.8333, 0.0689], ["N", 0.0, 0.0, 0.0689], ["N", 0.1667, 0.3333, 0.0689], ["N", 0.3333, 0.6667, 0.0689], ["N", 0.3333, 0.1667, 0.0689], ["N", 0.5, 0.5, 0.0689], ["N", 0.6667, 0.8333, 0.0689], ["N", 0.5, 0.0, 0.0689], ["N", 0.6667, 0.3333, 0.0689], ["N", 0.8333, 0.6667, 0.0689], ["N", 0.8333, 0.1667, 0.0689], ["Ga", 0.0, 0.5, 0.1105], ["Ga", 0.1667, 0.8333, 0.1105], ["Ga", 0.0, 0.0, 0.1105], ["Ga", 0.1667, 0.3333, 0.1105], ["Ga", 0.3333, 0.6667, 0.1105], ["Ga", 0.3333, 0.1667, 0.1105], ["Ga", 0.5, 0.5, 0.1105], ["Ga", 0.6667, 0.8333, 0.1105], ["Ga", 0.5, 0.0, 0.1105], ["Ga", 0.6667, 0.3333, 0.1105], ["Ga", 0.8333, 0.6667, 0.1105], ["Ga", 0.8333, 0.1667, 0.1105], ["N", 0.1667, 0.6667, 0.1241], ["N", 0.3333, 1.0, 0.1241], ["N", 0.1667, 0.1667, 0.1241], ["N", 0.3333, 0.5, 0.1241], ["N", 0.5, 0.8333, 0.1241], ["N", 0.5, 0.3333, 0.1241], ["N", 0.6667, 0.6667, 0.1241], ["N", 0.8333, 1.0, 0.1241], ["N", 0.6667, 0.1667, 0.1241], ["N", 0.8333, 0.5, 0.1241], ["N", 0.0, 0.8333, 0.1241], ["N", 1.0, 0.3333, 0.1241], ["Ga", 0.1667, 0.6667, 0.1657], ["Ga", 0.3333, 1.0, 0.1657], ["Ga", 0.1667, 0.1667, 0.1657], ["Ga", 0.3333, 0.5, 0.1657], ["Ga", 0.5, 0.8333, 0.1657], ["Ga", 0.5, 0.3333, 0.1657], ["Ga", 0.6667, 0.6667, 0.1657], ["Ga", 0.8333, 1.0, 0.1657], ["Ga", 0.6667, 0.1667, 0.1657], ["Ga", 0.8333, 0.5, 0.1657], ["Ga", 0.0, 0.8333, 0.1657], ["Ga", 1.0, 0.3333, 0.1657], ["N", 0.0, 0.5, 0.1794], ["N", 0.1667, 0.8333, 0.1794], ["N", 0.0, 0.0, 0.1794], ["N", 0.1667, 0.3333, 0.1794], ["N", 0.3333, 0.6667, 0.1794], ["N", 0.3333, 0.1667, 0.1794], ["N", 0.5, 0.5, 0.1794], ["N", 0.6667, 0.8333, 0.1794], ["N", 0.5, 0.0, 0.1794], ["N", 0.6667, 0.3333, 0.1794], ["N", 0.8333, 0.6667, 0.1794], ["N", 0.8333, 0.1667, 0.1794], ["Ga", 0.0, 0.5, 0.221], ["Ga", 0.1667, 0.8333, 0.221], ["Ga", 0.0, 0.0, 0.221], ["Ga", 0.1667, 0.3333, 0.221], ["Ga", 0.3333, 0.6667, 0.221], ["Ga", 0.3333, 0.1667, 0.221], ["Ga", 0.5, 0.5, 0.221], ["Ga", 0.6667, 0.8333, 0.221], ["Ga", 0.5, 0.0, 0.221], ["Ga", 0.6667, 0.3333, 0.221], ["Ga", 0.8333, 0.6667, 0.221], ["Ga", 0.8333, 0.1667, 0.221], ["N", 0.1667, 0.6667, 0.2346], ["N", 0.3333, 1.0, 0.2346], ["N", 0.1667, 0.1667, 0.2346], ["N", 0.3333, 0.5, 0.2346], ["N", 0.5, 0.8333, 0.2346], ["N", 0.5, 0.3333, 0.2346], ["N", 0.6667, 0.6667, 0.2346], ["N", 0.8333, 1.0, 0.2346], ["N", 0.6667, 0.1667, 0.2346], ["N", 0.8333, 0.5, 0.2346], ["N", 0.0, 0.8333, 0.2346], ["N", 1.0, 0.3333, 0.2346], ["H", 0.3333, 1.0, 0.2563], ["H", 0.1667, 0.1667, 0.2563], ["H", 0.3333, 0.5, 0.2563], ["H", 0.5, 0.8333, 0.2563], ["H", 0.6667, 0.6667, 0.2563], ["H", 0.6667, 0.1667, 0.2563], ["H", 0.8333, 0.5, 0.2563], ["H", 0.0, 0.8333, 0.2563], ["H", 1.0, 0.3333, 0.2563], ["Be", 0.6369, 0.6538, 0.8919], ["O", 0.2857, 0.7581, 0.8697], ["O", 0.7908, 0.1867, 0.9655], ["O", 0.3098, 0.4715, 0.7238], ["Nb", 0.7972, 0.5994, 0.8473], ["Be", 0.662, 0.8751, 0.6958], ["O", 0.5025, 0.972, 0.9591], ["O", 0.6003, 0.3246, 0.738], ["Be", 0.3733, 0.0626, 0.6527], ["O", 0.0078, 0.8043, 0.7753], ["Be", 0.3307, 0.0113, 0.842], ["O", 0.7187, 0.0786, 0.9167], ["Be", 0.1075, 0.3714, 0.9387], ["O", 0.1286, 0.1779, 0.8484], ["O", 0.1277, 0.1328, 0.6802], ["O", 0.9006, 0.0037, 0.911], ["O", 0.8766, 0.5041, 0.9194], ["O", 0.3014, 0.9408, 0.9099], ["O", 0.7715, 0.1158, 0.6333], ["O", 0.68, 0.2643, 0.9035], ["Be", 0.7178, 0.9706, 0.6474], ["Nb", 0.3349, 0.327, 0.9381], ["Be", 0.0861, 0.8565, 0.7473], ["Be", 0.0253, 0.5682, 0.9334], ["O", 0.7443, 0.6942, 0.7296], ["O", 0.3421, 0.8253, 0.7123], ["O", 0.8485, 0.5384, 0.6967], ["O", 0.5677, 0.0146, 0.8679], ["O", 0.7737, 0.7576, 0.8378], ["O", 0.6536, 0.2093, 0.8242], ["O", 0.7047, 0.8851, 0.9575], ["O", 0.9697, 0.2885, 0.9191], ["O", 0.9754, 0.6536, 0.8625], ["O", 0.3916, 0.4018, 0.8552], ["O", 0.3245, 0.1594, 0.6371], ["Nb", 0.9834, 0.4648, 0.6764], ["O", 0.2661, 0.4619, 0.9249], ["O", 0.9946, 0.8209, 0.9095], ["Be", 0.4285, 0.6826, 0.8101], ["O", 0.3314, 0.6782, 0.9613], ["Nb", 0.438, 0.1999, 0.7585], ["O", 0.081, 0.7346, 0.7299], ["O", 0.2435, 0.9458, 0.6719], ["O", 0.6252, 0.4391, 0.8337], ["O", 0.1648, 0.2846, 0.6347], ["O", 0.8575, 0.727, 0.6369], ["Be", 0.5521, 0.272, 0.826], ["O", 0.6986, 0.3737, 0.9586], ["O", 0.7637, 0.8411, 0.774], ["O", 0.0172, 0.47, 0.958], ["O", 0.7115, 0.5668, 0.8845], ["Nb", 0.0467, 0.0878, 0.7155], ["O", 0.3862, 0.0117, 0.7499], ["O", 0.0607, 0.5806, 0.778], ["O", 0.0875, 0.5232, 0.7208], ["O", 0.0827, 0.2592, 0.7302], ["O", 0.5563, 0.4771, 0.6976], ["Nb", 0.4675, 0.8191, 0.8749], ["O", 0.5849, 0.5566, 0.637], ["O", 0.0896, 0.6728, 0.68], ["O", 0.4772, 0.0222, 0.6352], ["O", 0.2561, 0.2094, 0.9055], ["Be", 0.5142, 0.4872, 0.6651], ["O", 0.4766, 0.2507, 0.795], ["O", 0.395, 0.9617, 0.8197], ["O", 0.9868, 0.4716, 0.6376], ["Nb", 0.6517, 0.1591, 0.6625], ["O", 0.6911, 0.692, 0.9222], ["Nb", 0.8675, 0.868, 0.9354], ["Be", 0.6216, 0.9494, 0.9392], ["Be", 0.5021, 0.4789, 0.8315], ["O", 0.8508, 0.9478, 0.7167], ["Be", 0.7062, 0.7229, 0.648], ["O", 0.6884, 0.8402, 0.6315], ["O", 0.4885, 0.8332, 0.9153], ["O", 0.1514, 0.6837, 0.9184], ["Be", 0.3605, 0.5707, 0.9475], ["Nb", 0.806, 0.2919, 0.9338], ["O", 0.4002, 0.7376, 0.7752], ["Nb", 0.0566, 0.8492, 0.6541], ["Nb", 0.945, 0.1485, 0.8352], ["O", 0.4476, 0.5099, 0.9622], ["O", 0.5232, 0.4035, 0.9225], ["O", 0.6657, 0.2973, 0.6371], ["O", 0.3635, 0.4491, 0.6703], ["Nb", 0.7153, 0.5104, 0.724], ["O", 0.822, 0.6608, 0.9598], ["O", 0.5954, 0.0142, 0.7754], ["Nb", 0.4662, 0.876, 0.7497], ["Be", 0.9886, 0.696, 0.7015], ["Be", 0.2145, 0.3781, 0.6612], ["O", 0.2127, 0.4069, 0.7761], ["O", 0.1534, 0.2953, 0.9619], ["Nb", 0.8817, 0.8324, 0.7993], ["Be", 0.6032, 0.7277, 0.8385], ["Be", 0.1784, 0.1537, 0.6469], ["O", 0.1135, 0.4022, 0.6803], ["O", 0.1184, 0.7679, 0.6283], ["Be", 0.153, 0.4225, 0.7151], ["O", 0.957, 0.8104, 0.69], ["Be", 0.6447, 0.1196, 0.8929], ["Be", 0.7284, 0.8281, 0.7416], ["O", 0.663, 0.9885, 0.6763], ["O", 0.8565, 0.5417, 0.7526], ["Nb", 0.5856, 0.0257, 0.8164], ["O", 0.4164, 0.1735, 0.8478], ["O", 0.1185, 0.9978, 0.7356], ["O", 0.4864, 0.1007, 0.6845], ["O", 0.8662, 0.632, 0.8085], ["Be", 0.2519, 0.3572, 0.7479], ["O", 0.9911, 0.9644, 0.9639], ["O", 0.7714, 0.0334, 0.8196], ["O", 0.2722, 0.597, 0.8215], ["O", 0.2026, 0.8513, 0.965], ["O", 0.3422, 0.2029, 0.9631], ["Be", 0.4064, 0.4672, 0.7022], ["Be", 0.8143, 0.796, 0.701], ["O", 0.1934, 0.9507, 0.8602], ["Nb", 0.2916, 0.222, 0.866], ["O", 0.5998, 0.8458, 0.7283], ["Be", 0.9423, 0.6316, 0.7808], ["Be", 0.1833, 0.7, 0.7107], ["O", 0.5279, 0.8192, 0.8309], ["Be", 0.8802, 0.1316, 0.904], ["O", 0.3184, 0.2598, 0.7479], ["O", 0.9891, 0.0084, 0.8115], ["O", 0.5628, 0.7034, 0.8722], ["Nb", 0.1359, 0.4818, 0.7983], ["Nb", 0.1249, 0.8045, 0.8875], ["Nb", 0.3216, 0.8418, 0.9394], ["Be", 0.0184, 0.5739, 0.7447], ["O", 0.5179, 0.606, 0.8161], ["O", 0.9972, 0.3245, 0.8189], ["O", 0.8127, 0.2939, 0.6836], ["O", 0.8867, 0.1545, 0.8703], ["O", 0.6964, 0.7673, 0.68], ["Be", 0.3557, 0.9514, 0.694], ["O", 0.0554, 0.9992, 0.6332], ["Nb", 0.7172, 0.5231, 0.9296]]}, "structure_after_r2scan": {"lattice_angstrom": [[9.567, 5.524, 0.0], [-9.567, 5.524, 0.0], [0.0, 0.0, 47.01]], "sites_fractional": [["Ga", 0.9988, 0.4978, 0.5988], ["Ga", 0.1651, 0.8292, 0.5924], ["Ga", 0.0053, 0.9988, 0.595], ["Ga", 0.1646, 0.3249, 0.5977], ["Ga", 0.3362, 0.6662, 0.5901], ["Ga", 0.3342, 0.1667, 0.5982], ["Ga", 0.5138, 0.507, 0.6004], ["Ga", 0.6724, 0.8348, 0.5937], ["Ga", 0.4973, 0.0042, 0.5974], ["Ga", 0.667, 0.3303, 0.5989], ["Ga", 0.8369, 0.6721, 0.5987], ["Ga", 0.8281, 0.1625, 0.5969], ["N", 0.1661, 0.6585, 0.582], ["N", 0.331, 0.9995, 0.5824], ["N", 0.1705, 0.1661, 0.5821], ["N", 0.3377, 0.4976, 0.5858], ["N", 0.5014, 0.8369, 0.5833], ["N", 0.5023, 0.3355, 0.5852], ["N", 0.6705, 0.6668, 0.5822], ["N", 0.8404, 0.0037, 0.5823], ["N", 0.665, 0.1663, 0.5824], ["N", 0.8339, 0.5015, 0.5854], ["N", 0.9987, 0.8313, 0.5811], ["N", 0.9993, 0.3312, 0.5846], ["Ga", 0.1647, 0.6647, 0.5404], ["Ga", 0.3337, 0.0014, 0.5414], ["Ga", 0.1676, 0.1662, 0.5414], ["Ga", 0.3344, 0.4972, 0.542], ["Ga", 0.5016, 0.8361, 0.541], ["Ga", 0.5006, 0.3336, 0.543], ["Ga", 0.6675, 0.6656, 0.5416], ["Ga", 0.8355, 0.0017, 0.5412], ["Ga", 0.6666, 0.1673, 0.5417], ["Ga", 0.8328, 0.5004, 0.543], ["Ga", 0.9981, 0.8327, 0.5407], ["Ga", 0.9996, 0.3328, 0.5426], ["N", 0.0, 0.5, 0.528], ["N", 0.1667, 0.8333, 0.528], ["N", 0.0, 0.0, 0.528], ["N", 0.1667, 0.3333, 0.528], ["N", 0.3333, 0.6667, 0.528], ["N", 0.3333, 0.1667, 0.528], ["N", 0.5, 0.5, 0.528], ["N", 0.6667, 0.8333, 0.528], ["N", 0.5, 0.0, 0.528], ["N", 0.6667, 0.3333, 0.528], ["N", 0.8333, 0.6667, 0.528], ["N", 0.8333, 0.1667, 0.528], ["Ga", 0.0, 0.5, 0.4864], ["Ga", 0.1667, 0.8333, 0.4864], ["Ga", 0.0, 0.0, 0.4864], ["Ga", 0.1667, 0.3333, 0.4864], ["Ga", 0.3333, 0.6667, 0.4864], ["Ga", 0.3333, 0.1667, 0.4864], ["Ga", 0.5, 0.5, 0.4864], ["Ga", 0.6667, 0.8333, 0.4864], ["Ga", 0.5, 0.0, 0.4864], ["Ga", 0.6667, 0.3333, 0.4864], ["Ga", 0.8333, 0.6667, 0.4864], ["Ga", 0.8333, 0.1667, 0.4864], ["N", 0.1667, 0.6667, 0.4727], ["N", 0.3333, 1.0, 0.4727], ["N", 0.1667, 0.1667, 0.4727], ["N", 0.3333, 0.5, 0.4727], ["N", 0.5, 0.8333, 0.4727], ["N", 0.5, 0.3333, 0.4727], ["N", 0.6667, 0.6667, 0.4727], ["N", 0.8333, 1.0, 0.4727], ["N", 0.6667, 0.1667, 0.4727], ["N", 0.8333, 0.5, 0.4727], ["N", 0.0, 0.8333, 0.4727], ["N", 1.0, 0.3333, 0.4727], ["Ga", 0.1667, 0.6667, 0.4311], ["Ga", 0.3333, 1.0, 0.4311], ["Ga", 0.1667, 0.1667, 0.4311], ["Ga", 0.3333, 0.5, 0.4311], ["Ga", 0.5, 0.8333, 0.4311], ["Ga", 0.5, 0.3333, 0.4311], ["Ga", 0.6667, 0.6667, 0.4311], ["Ga", 0.8333, 1.0, 0.4311], ["Ga", 0.6667, 0.1667, 0.4311], ["Ga", 0.8333, 0.5, 0.4311], ["Ga", 0.0, 0.8333, 0.4311], ["Ga", 1.0, 0.3333, 0.4311], ["N", 0.0, 0.5, 0.4175], ["N", 0.1667, 0.8333, 0.4175], ["N", 0.0, 0.0, 0.4175], ["N", 0.1667, 0.3333, 0.4175], ["N", 0.3333, 0.6667, 0.4175], ["N", 0.3333, 0.1667, 0.4175], ["N", 0.5, 0.5, 0.4175], ["N", 0.6667, 0.8333, 0.4175], ["N", 0.5, 0.0, 0.4175], ["N", 0.6667, 0.3333, 0.4175], ["N", 0.8333, 0.6667, 0.4175], ["N", 0.8333, 0.1667, 0.4175], ["Ga", 0.0, 0.5, 0.3759], ["Ga", 0.1667, 0.8333, 0.3759], ["Ga", 0.0, 0.0, 0.3759], ["Ga", 0.1667, 0.3333, 0.3759], ["Ga", 0.3333, 0.6667, 0.3759], ["Ga", 0.3333, 0.1667, 0.3759], ["Ga", 0.5, 0.5, 0.3759], ["Ga", 0.6667, 0.8333, 0.3759], ["Ga", 0.5, 0.0, 0.3759], ["Ga", 0.6667, 0.3333, 0.3759], ["Ga", 0.8333, 0.6667, 0.3759], ["Ga", 0.8333, 0.1667, 0.3759], ["N", 0.1667, 0.6667, 0.3622], ["N", 0.3333, 1.0, 0.3622], ["N", 0.1667, 0.1667, 0.3622], ["N", 0.3333, 0.5, 0.3622], ["N", 0.5, 0.8333, 0.3622], ["N", 0.5, 0.3333, 0.3622], ["N", 0.6667, 0.6667, 0.3622], ["N", 0.8333, 1.0, 0.3622], ["N", 0.6667, 0.1667, 0.3622], ["N", 0.8333, 0.5, 0.3622], ["N", 0.0, 0.8333, 0.3622], ["N", 1.0, 0.3333, 0.3622], ["H", 0.3333, 1.0, 0.3405], ["H", 0.1667, 0.1667, 0.3405], ["H", 0.3333, 0.5, 0.3405], ["H", 0.5, 0.8333, 0.3405], ["H", 0.6667, 0.6667, 0.3405], ["H", 0.6667, 0.1667, 0.3405], ["H", 0.8333, 0.5, 0.3405], ["H", 0.0, 0.8333, 0.3405], ["H", 1.0, 0.3333, 0.3405], ["Ga", 0.0032, 0.4965, 0.9979], ["Ga", 0.1662, 0.835, 0.0031], ["Ga", 0.9998, 0.9992, 0.002], ["Ga", 0.1615, 0.3265, 0.0007], ["Ga", 0.3316, 0.6685, 0.001], ["Ga", 0.3337, 0.1692, 0.0016], ["Ga", 0.4932, 0.5044, 0.0001], ["Ga", 0.67, 0.8408, 0.9967], ["Ga", 0.501, 0.0002, 0.9988], ["Ga", 0.6681, 0.3372, 0.9985], ["Ga", 0.832, 0.665, 0.9995], ["Ga", 0.8288, 0.1683, 0.0022], ["N", 0.1636, 0.6647, 0.0139], ["N", 0.337, 0.0038, 0.0139], ["N", 0.1656, 0.1637, 0.0151], ["N", 0.3256, 0.4986, 0.0145], ["N", 0.5027, 0.8347, 0.013], ["N", 0.5032, 0.3408, 0.0129], ["N", 0.6657, 0.6708, 0.0119], ["N", 0.8329, 0.0024, 0.0137], ["N", 0.6593, 0.1685, 0.0142], ["N", 0.8375, 0.5006, 0.0125], ["N", 0.9968, 0.8296, 0.0146], ["N", 0.9986, 0.3325, 0.0141], ["Ga", 0.1657, 0.6651, 0.0552], ["Ga", 0.3351, 0.0012, 0.0553], ["Ga", 0.1665, 0.1665, 0.0559], ["Ga", 0.3321, 0.4997, 0.0554], ["Ga", 0.5012, 0.8339, 0.0546], ["Ga", 0.5015, 0.335, 0.0547], ["Ga", 0.6665, 0.668, 0.0542], ["Ga", 0.8325, 0.9998, 0.0551], ["Ga", 0.6646, 0.1669, 0.0552], ["Ga", 0.8344, 0.5, 0.0544], ["Ga", 0.999, 0.8323, 0.0557], ["Ga", 0.0002, 0.3339, 0.0552], ["N", 0.0, 0.5, 0.0689], ["N", 0.1667, 0.8333, 0.0689], ["N", 0.0, 0.0, 0.0689], ["N", 0.1667, 0.3333, 0.0689], ["N", 0.3333, 0.6667, 0.0689], ["N", 0.3333, 0.1667, 0.0689], ["N", 0.5, 0.5, 0.0689], ["N", 0.6667, 0.8333, 0.0689], ["N", 0.5, 0.0, 0.0689], ["N", 0.6667, 0.3333, 0.0689], ["N", 0.8333, 0.6667, 0.0689], ["N", 0.8333, 0.1667, 0.0689], ["Ga", 0.0, 0.5, 0.1105], ["Ga", 0.1667, 0.8333, 0.1105], ["Ga", 0.0, 0.0, 0.1105], ["Ga", 0.1667, 0.3333, 0.1105], ["Ga", 0.3333, 0.6667, 0.1105], ["Ga", 0.3333, 0.1667, 0.1105], ["Ga", 0.5, 0.5, 0.1105], ["Ga", 0.6667, 0.8333, 0.1105], ["Ga", 0.5, 0.0, 0.1105], ["Ga", 0.6667, 0.3333, 0.1105], ["Ga", 0.8333, 0.6667, 0.1105], ["Ga", 0.8333, 0.1667, 0.1105], ["N", 0.1667, 0.6667, 0.1241], ["N", 0.3333, 1.0, 0.1241], ["N", 0.1667, 0.1667, 0.1241], ["N", 0.3333, 0.5, 0.1241], ["N", 0.5, 0.8333, 0.1241], ["N", 0.5, 0.3333, 0.1241], ["N", 0.6667, 0.6667, 0.1241], ["N", 0.8333, 1.0, 0.1241], ["N", 0.6667, 0.1667, 0.1241], ["N", 0.8333, 0.5, 0.1241], ["N", 0.0, 0.8333, 0.1241], ["N", 1.0, 0.3333, 0.1241], ["Ga", 0.1667, 0.6667, 0.1657], ["Ga", 0.3333, 1.0, 0.1657], ["Ga", 0.1667, 0.1667, 0.1657], ["Ga", 0.3333, 0.5, 0.1657], ["Ga", 0.5, 0.8333, 0.1657], ["Ga", 0.5, 0.3333, 0.1657], ["Ga", 0.6667, 0.6667, 0.1657], ["Ga", 0.8333, 1.0, 0.1657], ["Ga", 0.6667, 0.1667, 0.1657], ["Ga", 0.8333, 0.5, 0.1657], ["Ga", 0.0, 0.8333, 0.1657], ["Ga", 1.0, 0.3333, 0.1657], ["N", 0.0, 0.5, 0.1794], ["N", 0.1667, 0.8333, 0.1794], ["N", 0.0, 0.0, 0.1794], ["N", 0.1667, 0.3333, 0.1794], ["N", 0.3333, 0.6667, 0.1794], ["N", 0.3333, 0.1667, 0.1794], ["N", 0.5, 0.5, 0.1794], ["N", 0.6667, 0.8333, 0.1794], ["N", 0.5, 0.0, 0.1794], ["N", 0.6667, 0.3333, 0.1794], ["N", 0.8333, 0.6667, 0.1794], ["N", 0.8333, 0.1667, 0.1794], ["Ga", 0.0, 0.5, 0.221], ["Ga", 0.1667, 0.8333, 0.221], ["Ga", 0.0, 0.0, 0.221], ["Ga", 0.1667, 0.3333, 0.221], ["Ga", 0.3333, 0.6667, 0.221], ["Ga", 0.3333, 0.1667, 0.221], ["Ga", 0.5, 0.5, 0.221], ["Ga", 0.6667, 0.8333, 0.221], ["Ga", 0.5, 0.0, 0.221], ["Ga", 0.6667, 0.3333, 0.221], ["Ga", 0.8333, 0.6667, 0.221], ["Ga", 0.8333, 0.1667, 0.221], ["N", 0.1667, 0.6667, 0.2346], ["N", 0.3333, 1.0, 0.2346], ["N", 0.1667, 0.1667, 0.2346], ["N", 0.3333, 0.5, 0.2346], ["N", 0.5, 0.8333, 0.2346], ["N", 0.5, 0.3333, 0.2346], ["N", 0.6667, 0.6667, 0.2346], ["N", 0.8333, 1.0, 0.2346], ["N", 0.6667, 0.1667, 0.2346], ["N", 0.8333, 0.5, 0.2346], ["N", 0.0, 0.8333, 0.2346], ["N", 1.0, 0.3333, 0.2346], ["H", 0.3333, 1.0, 0.2563], ["H", 0.1667, 0.1667, 0.2563], ["H", 0.3333, 0.5, 0.2563], ["H", 0.5, 0.8333, 0.2563], ["H", 0.6667, 0.6667, 0.2563], ["H", 0.6667, 0.1667, 0.2563], ["H", 0.8333, 0.5, 0.2563], ["H", 0.0, 0.8333, 0.2563], ["H", 1.0, 0.3333, 0.2563], ["Be", 0.6291, 0.6476, 0.8919], ["O", 0.2763, 0.749, 0.8702], ["O", 0.785, 0.1815, 0.9656], ["O", 0.2992, 0.469, 0.7237], ["Nb", 0.785, 0.589, 0.847], ["Be", 0.6396, 0.8596, 0.6947], ["O", 0.4974, 0.9695, 0.9591], ["O", 0.5901, 0.323, 0.739], ["Be", 0.3681, 0.0583, 0.6529], ["O", 0.9955, 0.7952, 0.7759], ["Be", 0.3198, 0.0017, 0.8422], ["O", 0.7121, 0.0724, 0.9168], ["Be", 0.099, 0.3711, 0.9398], ["O", 0.1034, 0.1531, 0.851], ["O", 0.1253, 0.1286, 0.6809], ["O", 0.8967, 0.0026, 0.911], ["O", 0.8705, 0.4968, 0.9194], ["O", 0.2919, 0.9348, 0.9097], ["O", 0.7682, 0.1127, 0.634], ["O", 0.6648, 0.2533, 0.9042], ["Be", 0.7127, 0.9667, 0.6476], ["Nb", 0.3285, 0.3265, 0.9383], ["Be", 0.0759, 0.8479, 0.748], ["Be", 0.0184, 0.561, 0.9333], ["O", 0.7383, 0.6909, 0.7295], ["O", 0.3325, 0.8175, 0.712], ["O", 0.8393, 0.5323, 0.6965], ["O", 0.5585, 0.0074, 0.8679], ["O", 0.7613, 0.748, 0.8378], ["O", 0.6385, 0.2011, 0.8231], ["O", 0.6986, 0.8804, 0.9574], ["O", 0.9624, 0.286, 0.9196], ["O", 0.9632, 0.6454, 0.8629], ["O", 0.3679, 0.3853, 0.8531], ["O", 0.3199, 0.1553, 0.6375], ["Nb", 0.9734, 0.4587, 0.6769], ["O", 0.259, 0.4599, 0.9255], ["O", 0.9856, 0.8132, 0.9099], ["Be", 0.4169, 0.6737, 0.81], ["O", 0.327, 0.6768, 0.9615], ["Nb", 0.4242, 0.1936, 0.7578], ["O", 0.0706, 0.7272, 0.7302], ["O", 0.2385, 0.9419, 0.6722], ["O", 0.6091, 0.429, 0.8341], ["O", 0.1569, 0.2777, 0.6351], ["O", 0.8531, 0.7216, 0.6372], ["Be", 0.5356, 0.2623, 0.8255], ["O", 0.6938, 0.3693, 0.9588], ["O", 0.7496, 0.8322, 0.7743], ["O", 0.0164, 0.4685, 0.9584], ["O", 0.7029, 0.5602, 0.8846], ["Nb", 0.048, 0.0851, 0.7167], ["O", 0.3823, 0.0083, 0.7489], ["O", 0.0484, 0.5715, 0.7778], ["O", 0.0741, 0.515, 0.7206], ["O", 0.0737, 0.2545, 0.7308], ["O", 0.5459, 0.473, 0.6978], ["Nb", 0.4584, 0.8112, 0.8746], ["O", 0.579, 0.5545, 0.6376], ["O", 0.0806, 0.6685, 0.6802], ["O", 0.4707, 0.0174, 0.6353], ["O", 0.2564, 0.21, 0.9053], ["Be", 0.505, 0.4845, 0.6654], ["O", 0.4566, 0.2411, 0.7946], ["O", 0.3831, 0.9503, 0.82], ["O", 0.9792, 0.4673, 0.6379], ["Nb", 0.6448, 0.1539, 0.6625], ["O", 0.6861, 0.6905, 0.9219], ["Nb", 0.8622, 0.8653, 0.9351], ["Be", 0.6152, 0.9437, 0.9392], ["Be", 0.4855, 0.467, 0.8309], ["O", 0.8542, 0.9454, 0.7185], ["Be", 0.7022, 0.7191, 0.6483], ["O", 0.687, 0.8377, 0.6317], ["O", 0.4813, 0.828, 0.9152], ["O", 0.1436, 0.6786, 0.9185], ["Be", 0.3558, 0.5699, 0.9476], ["Nb", 0.7946, 0.2838, 0.9338], ["O", 0.3923, 0.7319, 0.775], ["Nb", 0.0516, 0.8436, 0.6545], ["Nb", 0.9319, 0.1422, 0.8361], ["O", 0.4418, 0.5086, 0.9625], ["O", 0.5198, 0.4029, 0.9235], ["O", 0.6596, 0.2932, 0.6373], ["O", 0.3541, 0.4466, 0.6702], ["Nb", 0.7062, 0.5067, 0.724], ["O", 0.8155, 0.6565, 0.9598], ["O", 0.5869, 0.0058, 0.7752], ["Nb", 0.4592, 0.8699, 0.7495], ["Be", 0.9783, 0.6888, 0.7017], ["Be", 0.2036, 0.3701, 0.6617], ["O", 0.2058, 0.4011, 0.7763], ["O", 0.1468, 0.2936, 0.9623], ["Nb", 0.8682, 0.8246, 0.7995], ["Be", 0.5905, 0.7171, 0.8385], ["Be", 0.1733, 0.1483, 0.6476], ["O", 0.1019, 0.3932, 0.6806], ["O", 0.1163, 0.7649, 0.6286], ["Be", 0.1421, 0.4163, 0.715], ["O", 0.9511, 0.8055, 0.6902], ["Be", 0.6374, 0.112, 0.8926], ["Be", 0.7238, 0.8261, 0.7416], ["O", 0.6488, 0.9782, 0.6758], ["O", 0.8451, 0.5352, 0.7526], ["Nb", 0.5742, 0.0176, 0.8164], ["O", 0.4039, 0.1634, 0.8475], ["O", 0.1174, 0.9921, 0.737], ["O", 0.4806, 0.0959, 0.6848], ["O", 0.8531, 0.6191, 0.8087], ["Be", 0.2408, 0.3526, 0.7475], ["O", 0.9826, 0.9592, 0.9641], ["O", 0.7564, 0.0232, 0.8216], ["O", 0.26, 0.5907, 0.8212], ["O", 0.1998, 0.8493, 0.965], ["O", 0.3358, 0.203, 0.9634], ["Be", 0.396, 0.4632, 0.7022], ["Be", 0.8109, 0.7962, 0.7014], ["O", 0.1827, 0.9401, 0.8603], ["Nb", 0.2756, 0.208, 0.8657], ["O", 0.5938, 0.8407, 0.7277], ["Be", 0.9312, 0.6235, 0.7809], ["Be", 0.1737, 0.6954, 0.7106], ["O", 0.5154, 0.8091, 0.8311], ["Be", 0.8742, 0.1293, 0.9043], ["O", 0.3058, 0.2539, 0.7458], ["O", 0.974, 0.0018, 0.8108], ["O", 0.5514, 0.6929, 0.8722], ["Nb", 0.1251, 0.4737, 0.798], ["Nb", 0.1135, 0.7938, 0.8875], ["Nb", 0.3168, 0.8392, 0.9391], ["Be", 0.0069, 0.5666, 0.7448], ["O", 0.5049, 0.5965, 0.8161], ["O", 0.9885, 0.3178, 0.8192], ["O", 0.803, 0.2866, 0.6843], ["O", 0.874, 0.1553, 0.8709], ["O", 0.6918, 0.7647, 0.6803], ["Be", 0.3492, 0.9469, 0.6945], ["O", 0.0514, 0.9947, 0.6337], ["Nb", 0.7126, 0.5204, 0.9294]]}, "definitions": "The barrier for holes is the channel's valence edge less the insulator's, and that for electrons is the insulator's conduction edge less the channel's. By our own rule, the glass's valence edge passes over one filled level for every 20 anions, which in oxides usually puts it 0.2 to 0.7 eV under the highest, and with nitrogen can put it further. Its conduction edge passes over up to as many empty levels that are spread over fewer than ten atoms.", "run_times": ["r²SCAN and HSE06 on the channel's crystal (4 atoms): 11 s on 16 vCPUs (Intel Xeon).", "melt, quench and vibrations of the glass with PET-MAD, 6 runs (117 atoms): 2,895 to 3,634 s each on 4 vCPUs (AMD EPYC).", "r²SCAN relaxation of the glass in the DFT code, 6 runs (117 atoms): 125 to 491 s each on 16 vCPUs (AMD EPYC).", "levels of the glass in the DFT code, once with HSE06 and twice with dielectric-dependent PBE0, 6 runs (117 atoms): 231 to 994 s each on 16 vCPUs (AMD EPYC, Intel Xeon).", "melt and quench of the insulator on the channel with PET-MAD, 10 runs (307 atoms): 1,601 to 3,157 s each on 16 vCPUs (AMD EPYC).", "r²SCAN relaxation of the stack in the DFT code, 10 runs (397 atoms): 401 to 808 s each on 16 vCPUs (AMD EPYC)."]}